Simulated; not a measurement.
{"formula": "MnH10As4O16", "space_group": "P-1", "property": "magnetic ground state among collinear orders", "method": {"name": "r²SCAN+U+rVV10 (U = 1.7 eV on Mn)", "program": "dft", "known_error": "On oxides and halides with a U in our tests, it told rightly whether a magnet has a net moment or is an antiferromagnet in 158 of 184, missed measured ordered moments by 0.3 μB on average, and gave an order to 10 of 11 that really have none. Its competing phases and elements may have used any of our builds. Put on one zero, their energies agreed within 0.13 meV per atom in nine of ten, but about one magnetic run in fifty ended in another state."}, "notes": ["The moments are spins alone, and a site's is that within a sphere whose radius is about 0.4 of its atom's shortest bond.", "In our tests on oxides of divalent Mn or Ni, the gap in r²SCAN with a U was mostly too narrow, by up to 1.8 eV."], "caution": "Some of these results are doubtful; see the notes after them.", "structure": {"cell": {"a": 5.516, "b": 7.324, "c": 8.308, "alpha": 99.27, "beta": 99.06, "gamma": 92.28}, "sites": [["Mn", "1a", 0, 0, 0], ["H", "2i", 0.0028, 0.3597, 0.2497], ["H", "2i", 0.2199, 0.1398, 0.5715], ["H", "2i", 0.3452, 0.3274, 0.956], ["H", "2i", 0.3842, 0.9038, 0.2682], ["H", "2i", 0.4084, 0.415, 0.3629], ["As", "2i", 0.0384, 0.3289, 0.7434], ["As", "2i", 0.4244, 0.8288, 0.7722], ["O", "2i", 0.0963, 0.2309, 0.5522], ["O", "2i", 0.14, 0.8172, 0.8143], ["O", "2i", 0.1149, 0.4811, 0.2895], ["O", "2i", 0.1252, 0.8176, 0.177], ["O", "2i", 0.3089, 0.4097, 0.8705], ["O", "2i", 0.347, 0.1655, 0.0697], ["O", "2i", 0.4368, 0.6466, 0.6155], ["O", "2i", 0.4517, 0.0259, 0.6849]], "relaxed_in": "r²SCAN+U+rVV10 (U = 1.7 eV on Mn)", "starting_structure": "a calculated one from the Open Quantum Materials Database"}, "values": {"magnetic_order": "antiferromagnetic", "kind_of_order_is_decided_in_this_method": true, "net_moment_μB_per_formula_unit": 0.0, "site_moments_μB": {"Mn": [4.24, -4.24]}, "list_of_orders": [{"order": "the ground state's order (spins opposed in all of the Mn–Mn pairs at 5.52 Å, all at 7.32 Å and none at 8.31 Å)", "energy_meV_per_magnetic_atom": -1.2}, {"order": "spins opposed in all of the Mn–Mn pairs at 5.52 Å, all at 7.32 Å and all at 8.31 Å", "energy_meV_per_magnetic_atom": -1.2}, {"order": "spins opposed in all of the Mn–Mn pairs at 5.52 Å, none at 7.32 Å and none at 8.31 Å", "energy_meV_per_magnetic_atom": -1.2}, {"order": "spins opposed in all of the Mn–Mn pairs at 5.52 Å, none at 7.32 Å and all at 8.31 Å", "energy_meV_per_magnetic_atom": -1.1}, {"order": "parallel spins", "energy_meV_per_magnetic_atom": 0}]}, "ground_state": {"method": "r²SCAN+U+rVV10", "program": "dft", "energy_above_hull_meV_per_atom": 18}, "notes_on_the_results": {"notes": ["By their coarse meshes of k-points, the list's energies can be several meV off.", "Spins are opposed in all of the Mn–Mn pairs at 5.52 Å and in all at 7.32 Å. The spins form alternating (1 −1 0) layers, 4.5 Å apart.", "This is the lowest state found from eight collinear starts. The list's distances and energies, per Mn, are from rougher runs with fewer k-points, on the structure relaxed from parallel spins. With the full k-points, and relaxed only where that promised a gain, this state lies 1.2 meV per Mn below parallel spins. Relaxing this order promised next to no gain, so its structure is the one to which the parallel start relaxed. The list leaves out further states, from −0.1 up."]}}